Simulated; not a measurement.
{"formula": "Cs2YbBrCl3", "space_group": "I4mm", "property": "band gap", "method": {"name": "HSE06, without phonons or spin–orbit coupling, but for the values that name the coupling", "program": "dft", "known_error": "In our tests on two compounds of divalent ytterbium, HSE06's gap without spin–orbit coupling was 0.3 and 0.85 eV narrower than the measured one."}, "notes": ["The change that spin–orbit coupling makes to the gap is from HSE06 made self-consistent with it.", "HSE06 puts ytterbium's filled 4f levels too high, so a gap that starts from them is too narrow, and far too narrow with the coupling.", "The remaining notes are on the crystal's structure and ground state.", "r²SCAN binds trivalent Yb too weakly, by about 0.6 eV for each Yb atom beyond its usual error, and divalent YbCl₂ by 0.4, in our tests against measurement.", "r²SCAN puts ytterbium's filled 4f states too high, so the real gap may be much wider than r²SCAN's."], "values": {"band_gap_eV": 2.89, "gap_type": "direct", "valence_top_at": "Γ", "conduction_bottom_at": "Γ", "least_direct_gap_eV": 2.89, "band_gap_with_spin_orbit_eV": 2.26, "least_direct_gap_with_spin_orbit_eV": 2.26}, "structure": {"cell": {"a": 5.339, "c": 17.509}, "sites": [["Cs", "2a", 0, 0, 0], ["Cs", "2a", 0, 0, 0.2816], ["Yb", "2a", 0, 0, 0.6343], ["Br", "2a", 0, 0, 0.7998], ["Cl", "2a", 0, 0, 0.4804], ["Cl", "4b", 0, 0.5, 0.1381]], "relaxed_in": "r²SCAN+rVV10", "starting_structure": "a calculated one from the Open Quantum Materials Database"}, "ground_state": {"method": "r²SCAN+rVV10", "program": "dft", "energy_above_hull_meV_per_atom": 10, "band_gap_eV": 0.78, "band_gap_with_spin_orbit_eV": 0.26, "magnetic_order": "none"}, "run_times": {"this_property": ["HSE06 single point with band energies (7 atoms, 75 k-points, bands at 4 k-points): 88 s on 16 vCPUs (Intel Xeon).", "HSE06 single point (7 atoms, 3×3×3 k-mesh): 41 s on 16 vCPUs (Intel Xeon).", "HSE06+SOC single point (7 atoms, 3×3×3 k-mesh): 3.0 min on 16 vCPUs (Intel Xeon).", "Together these used 82 vCPU-minutes."]}}